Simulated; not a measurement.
{"formula": "NbPd8Zn2", "space_group": "C2/m", "property": "electric field gradients and quadrupole couplings", "method": {"name": "r²SCAN", "program": "our DFT code", "known_error": "In our tests on 74 crystals, 83 quadrupole couplings of various elements lay typically 10% from the measured ones, and within 25% four times in five, though small ones can be far off."}, "notes": ["The gradients are for atoms at rest. Vzz is the tensor's principal value of largest size. A coupling is the size of eQVzz/h, for the isotope's tabulated quadrupole moment Q (Stone, IAEA, INDC(NDS)-0833, 2021). A site's number counts its element's sites in the structure's order."], "caution": "Some of these results are doubtful; see the notes after them.", "values": {"sites": {"Nb": {"Vzz_1e21_V_per_m2": -0.78, "asymmetry": 0.66, "Vzz_axis": "along a (towards a neighbouring Pd)", "isotope": "93Nb", "quadrupole_coupling_size_MHz": 6.03, "highest_NQR_line_MHz": 0.97}, "Pd1": {"Vzz_1e21_V_per_m2": 4.51, "asymmetry": 0.54, "isotope": "105Pd", "quadrupole_coupling_size_MHz": 71.9, "highest_NQR_line_MHz": 20.5}, "Pd2": {"Vzz_1e21_V_per_m2": 5.09, "asymmetry": 0.35, "isotope": "105Pd", "quadrupole_coupling_size_MHz": 81.3, "highest_NQR_line_MHz": 23.8}, "Pd3": {"Vzz_1e21_V_per_m2": -7.85, "asymmetry": 0.45, "isotope": "105Pd", "quadrupole_coupling_size_MHz": 125, "highest_NQR_line_MHz": 36.2}, "Pd4": {"Vzz_1e21_V_per_m2": -5.91, "asymmetry": 0.34, "isotope": "105Pd", "quadrupole_coupling_size_MHz": 94.3, "highest_NQR_line_MHz": 27.7}, "Zn": {"Vzz_1e21_V_per_m2": -1.9, "asymmetry": 0.24, "isotope": "67Zn", "quadrupole_coupling_size_MHz": 5.6, "highest_NQR_line_MHz": 1.66}}}, "structure": {"cell": {"a": 13.869, "b": 3.98, "c": 6.19, "beta": 107.62}, "sites": [["Nb", "2a", 0, 0, 0], ["Pd", "4i", 0.0991, 0, 0.4574], ["Pd", "4i", 0.1807, 0, 0.9238], ["Pd", "4i", 0.3591, 0, 0.8077], ["Pd", "4i", 0.4568, 0, 0.2703], ["Zn", "4i", 0.2789, 0, 0.3549]], "relaxed_in": "r²SCAN", "starting_structure": "a calculated one from the Alexandria database"}, "ground_state": {"method": "r²SCAN", "program": "our DFT code", "energy_above_hull_meV_per_atom": 63, "magnetic_order": "none"}, "notes_on_the_results": {"notes": ["At Nb, a coarser mesh of k-points changes the gradient by 10%.", "By Löwdin's projections, Nb's d orbitals hold 3.98 electrons, and dxy + dx²−y² − (dxz + dyz)/2 − dz² is −0.01, with z along the axis of Vzz. These counts move charge from anions to cations, so they compare only between sites with like neighbours, and to about 0.03 electron. A positive imbalance makes Vzz more positive, but uneven p orbitals, which aren't counted, often outweigh it.", "The gradient at Pd1, Pd2, Pd3 and Pd4 is what is left of large parts that cancel. In our repeats of gradients over 0.3 × 10²¹ V/m² that passed our other checks, our DFT code's and VASP's sizes differed by over a quarter at 3 of 36 sites of Pd and 12 of 55 of Pt.", "At Pd1, Pd2, Pd3, Pd4 and Zn, a coarser mesh of k-points may change the gradient by up to a quarter, or by 0.04 × 10²¹ V/m² where it is small."]}, "run_times": {"this_property": ["Our DFT code, r²SCAN single point with electric field gradients, 2 runs (11 atoms): 37 s (600 k-points) and 67 s (1,280 k-points) on 16 vCPUs (Intel Xeon).", "Our DFT code, r²SCAN single point (11 atoms, 600 k-points): 48 s on 16 vCPUs (Intel Xeon).", "Together these used 41 vCPU-minutes."]}}